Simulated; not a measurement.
{"series": "Ions by the loss of OH from HfCl(OH)ₙ, in the gas", "what_changes": "the number of OH ligands, n", "about": "These values are gathered from the members' own records, and the series may have further members that aren't given here. A pair of members is compared in the methods that have both. The methods disagree on it if two put it in opposite orders, each by more than any stated margin, and it's otherwise too close to tell if one is within that margin. Signs are counted likewise. A percentage is null where the mean size is within the margin. Agreement between methods doesn't show that they're right.", "quantities": [{"quantity": "the threshold at 0 K of dissociative attachment, with the electron on what is lost, in eV", "methods_and_checks": ["A threshold is the least energy that an electron has to bring for the parts at rest, with no barrier or resonance calculated, and a negative one means that the step gives out energy. Single points in PySCF, in a triple-zeta basis with diffuse functions (quadruple zeta for CCSD(T)), on ωB97X-D3(BJ) structures, with a shared spin–orbit shift and, unless the value is vertical, zero-point energy. A member may never have been made. Each ion has the lowest form that any start reached. Other isomers weren't searched for, and may lie lower. Thresholds of attachment aren't checked against measurements."], "members": [{"member": "e⁻ + HfCl(OH) → HfCl + OH⁻", "note": "In the reference determinant of B2GP-PLYP-D3(BJ), HfCl is a mixture of spins (⟨S²⟩ is 0.90, against 0.75 for a pure doublet), which makes B2GP-PLYP-D3(BJ) less sure.", "ωB97M-V": 4.06, "PBE0-D3(BJ)": 4.02, "r²SCAN-D4": 4.17, "B2GP-PLYP-D3(BJ)": 4.1, "CCSD(T)": 4.04}, {"member": "e⁻ + HfCl(OH)2 → HfCl(OH) + OH⁻", "ωB97M-V": 3.73, "PBE0-D3(BJ)": 4.05, "r²SCAN-D4": 4.13, "B2GP-PLYP-D3(BJ)": 3.83, "CCSD(T)": 3.68}, {"member": "e⁻ + HfCl(OH)3 → HfCl(OH)2 + OH⁻", "ωB97M-V": 4.01, "PBE0-D3(BJ)": 3.95, "r²SCAN-D4": 3.95, "B2GP-PLYP-D3(BJ)": 3.98, "CCSD(T)": 3.93}], "agreement": {"margin": 0.05, "all methods": {"on_each_member's_sign": {"agree": 3, "disagree": 0}, "on_each_pair's_order": {"agree": 0, "disagree": 1, "too_close_to_tell": 2}}, "PBE0-D3(BJ) against ωB97M-V": {"on_each_member's_sign": {"agree": 3, "disagree": 0}, "on_each_pair's_order": {"agree": 0, "disagree": 1, "too_close_to_tell": 2}, "mean_difference": 0.0733, "mean_absolute_difference_as_percent_of_the_mean_size": 3.6, "mean_absolute_difference_in_changes_between_members_as_percent_of_their_mean_size": 115.2}, "r²SCAN-D4 against ωB97M-V": {"on_each_member's_sign": {"agree": 3, "disagree": 0}, "on_each_pair's_order": {"agree": 0, "disagree": 1, "too_close_to_tell": 2}, "mean_difference": 0.15, "mean_absolute_difference_as_percent_of_the_mean_size": 4.8, "mean_absolute_difference_in_changes_between_members_as_percent_of_their_mean_size": 139.4}, "B2GP-PLYP-D3(BJ) against ωB97M-V": {"on_each_member's_sign": {"agree": 3, "disagree": 0}, "on_each_pair's_order": {"agree": 2, "disagree": 0, "too_close_to_tell": 1}, "mean_difference": 0.0367, "mean_absolute_difference_as_percent_of_the_mean_size": 1.4, "mean_absolute_difference_in_changes_between_members_as_percent_of_their_mean_size": 39.4}, "CCSD(T) against ωB97M-V": {"on_each_member's_sign": {"agree": 3, "disagree": 0}, "on_each_pair's_order": {"agree": 2, "disagree": 0, "too_close_to_tell": 1}, "mean_difference": -0.05, "mean_absolute_difference_as_percent_of_the_mean_size": 1.3, "mean_absolute_difference_in_changes_between_members_as_percent_of_their_mean_size": 18.2}}}, {"quantity": "the threshold at 0 K of dissociative ionisation, in eV", "methods_and_checks": ["A threshold is the least energy that an electron has to bring for the parts at rest, with no barrier or resonance calculated, and a negative one means that the step gives out energy. Single points in PySCF, in a triple-zeta basis with diffuse functions (quadruple zeta for CCSD(T)), on ωB97X-D3(BJ) structures, with a shared spin–orbit shift and, unless the value is vertical, zero-point energy. A member may never have been made. Each ion has the lowest form that any start reached. Other isomers weren't searched for, and may lie lower. The check that follows covers only the members that are marked as within it. On 16 measured thresholds of dissociative ionisation (of halomethanes, three hydrides and three carbonyls), ωB97M-V is off by a mean of 0.25 eV (2.1%), which passes the limit of 3% that was set beforehand, as do its trends."], "members": [{"member": "e⁻ + HfCl(OH) → HfCl⁺ + OH + 2 e⁻", "note": "In ωB97M-V, HfCl⁺ is a mixture of spins (⟨S²⟩ is 0.39, against 0.00 for a pure singlet), and no energy is corrected for that.", "ωB97M-V": 12.75, "PBE0-D3(BJ)": 12.52, "r²SCAN-D4": 12.61, "B2GP-PLYP-D3(BJ)": 12.81, "CCSD(T)": 12.89}, {"member": "e⁻ + HfCl(OH)2 → HfCl(OH)⁺ + OH + 2 e⁻", "ωB97M-V": 12.62, "PBE0-D3(BJ)": 12.47, "r²SCAN-D4": 12.58, "B2GP-PLYP-D3(BJ)": 12.61, "CCSD(T)": 12.69}, {"member": "e⁻ + HfCl(OH)3 → HfCl(OH)2⁺ + OH + 2 e⁻", "ωB97M-V": 12.57, "PBE0-D3(BJ)": 12.41, "r²SCAN-D4": 12.48, "B2GP-PLYP-D3(BJ)": 12.6, "CCSD(T)": 12.62}], "agreement": {"margin": 0.05, "all methods": {"on_each_member's_sign": {"agree": 3, "disagree": 0}, "on_each_pair's_order": {"agree": 1, "disagree": 0, "too_close_to_tell": 2}}, "PBE0-D3(BJ) against ωB97M-V": {"on_each_member's_sign": {"agree": 3, "disagree": 0}, "on_each_pair's_order": {"agree": 1, "disagree": 0, "too_close_to_tell": 2}, "mean_difference": -0.18, "mean_absolute_difference_as_percent_of_the_mean_size": 1.4, "mean_absolute_difference_in_changes_between_members_as_percent_of_their_mean_size": 44.4}, "r²SCAN-D4 against ωB97M-V": {"on_each_member's_sign": {"agree": 3, "disagree": 0}, "on_each_pair's_order": {"agree": 1, "disagree": 0, "too_close_to_tell": 2}, "mean_difference": -0.09, "mean_absolute_difference_as_percent_of_the_mean_size": 0.7, "mean_absolute_difference_in_changes_between_members_as_percent_of_their_mean_size": 55.6}, "B2GP-PLYP-D3(BJ) against ωB97M-V": {"on_each_member's_sign": {"agree": 3, "disagree": 0}, "on_each_pair's_order": {"agree": 2, "disagree": 0, "too_close_to_tell": 1}, "mean_difference": 0.0267, "mean_absolute_difference_as_percent_of_the_mean_size": 0.3, "mean_absolute_difference_in_changes_between_members_as_percent_of_their_mean_size": 38.9}, "CCSD(T) against ωB97M-V": {"on_each_member's_sign": {"agree": 3, "disagree": 0}, "on_each_pair's_order": {"agree": 2, "disagree": 0, "too_close_to_tell": 1}, "mean_difference": 0.0867, "mean_absolute_difference_as_percent_of_the_mean_size": 0.7, "mean_absolute_difference_in_changes_between_members_as_percent_of_their_mean_size": 50.0}}}, {"quantity": "the threshold at 0 K of dissociative attachment, with the electron on what remains, in eV", "methods_and_checks": ["A threshold is the least energy that an electron has to bring for the parts at rest, with no barrier or resonance calculated, and a negative one means that the step gives out energy. Single points in PySCF, in a triple-zeta basis with diffuse functions (quadruple zeta for CCSD(T)), on ωB97X-D3(BJ) structures, with a shared spin–orbit shift and, unless the value is vertical, zero-point energy. A member may never have been made. Each ion has the lowest form that any start reached. Other isomers weren't searched for, and may lie lower. Thresholds of attachment aren't checked against measurements."], "members": [{"member": "e⁻ + HfCl(OH) → HfCl⁻ + OH", "ωB97M-V": 5.44, "PBE0-D3(BJ)": 5.09, "r²SCAN-D4": 5.19, "B2GP-PLYP-D3(BJ)": 5.48, "CCSD(T)": 5.44}, {"member": "e⁻ + HfCl(OH)2 → HfCl(OH)⁻ + OH", "ωB97M-V": 4.75, "PBE0-D3(BJ)": 4.78, "r²SCAN-D4": 4.96, "B2GP-PLYP-D3(BJ)": 4.82, "CCSD(T)": 4.73}, {"member": "e⁻ + HfCl(OH)3 → HfCl(OH)2⁻ + OH", "ωB97M-V": 4.97, "PBE0-D3(BJ)": 4.83, "r²SCAN-D4": 4.94, "B2GP-PLYP-D3(BJ)": 4.95, "CCSD(T)": 4.85}], "agreement": {"margin": 0.05, "all methods": {"on_each_member's_sign": {"agree": 3, "disagree": 0}, "on_each_pair's_order": {"agree": 2, "disagree": 0, "too_close_to_tell": 1}}, "PBE0-D3(BJ) against ωB97M-V": {"on_each_member's_sign": {"agree": 3, "disagree": 0}, "on_each_pair's_order": {"agree": 2, "disagree": 0, "too_close_to_tell": 1}, "mean_difference": -0.153, "mean_absolute_difference_as_percent_of_the_mean_size": 3.4, "mean_absolute_difference_in_changes_between_members_as_percent_of_their_mean_size": 55.1}, "r²SCAN-D4 against ωB97M-V": {"on_each_member's_sign": {"agree": 3, "disagree": 0}, "on_each_pair's_order": {"agree": 2, "disagree": 0, "too_close_to_tell": 1}, "mean_difference": -0.0233, "mean_absolute_difference_as_percent_of_the_mean_size": 3.2, "mean_absolute_difference_in_changes_between_members_as_percent_of_their_mean_size": 66.7}, "B2GP-PLYP-D3(BJ) against ωB97M-V": {"on_each_member's_sign": {"agree": 3, "disagree": 0}, "on_each_pair's_order": {"agree": 3, "disagree": 0}, "mean_difference": 0.03, "mean_absolute_difference_as_percent_of_the_mean_size": 0.9, "mean_absolute_difference_in_changes_between_members_as_percent_of_their_mean_size": 13.0}, "CCSD(T) against ωB97M-V": {"on_each_member's_sign": {"agree": 3, "disagree": 0}, "on_each_pair's_order": {"agree": 3, "disagree": 0}, "mean_difference": -0.0467, "mean_absolute_difference_as_percent_of_the_mean_size": 0.9, "mean_absolute_difference_in_changes_between_members_as_percent_of_their_mean_size": 17.4}}}]}